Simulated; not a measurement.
{"formula": "AlCrW2O8", "space_group": "P2/c", "property": "phonon spectrum", "method": {"name": "harmonic phonons by finite displacements in r²SCAN+U", "program": "The DFT code for the forces and phonopy 4.13 for the interpolation, with our own scripts for the force constants and sums", "known_error": "In our tests of r²SCAN on magnetic insulators, mostly with a U, the highest optical frequency at Γ, without any longitudinal shift, was typically 1% from the measured one and at worst 35% (17 crystals), and the entropy, which lacks the spins' part, up to 22% too low (4)."}, "notes": ["The force constants are from frozen waves at 8 distinct wavevectors, on a superlattice that is at least 9 Å across.", "Its magnetic state has less symmetry than its space group, as has any distortion that comes with it, which can split modes, and where it makes two kinds of one named point, the softer is listed.", "The LO–TO splitting is from Born charges and ε∞ found by perturbation theory with PBEsol+U, on the crystal as relaxed in PBEsol+U, with a U of 2.8 eV on Cr and 6.2 eV on W, so the longitudinal modes and the highest frequency are less sure than the rest.", "The optical frequencies at Γ are without the shift of the longitudinal modes.", "On a superlattice under 10 Å across the displacements may be off by 5% or more, since it has few of the long waves on which they rest.", "The sums over the modes are given whether or not the crystal survives to each temperature, and leave out anharmonicity, thermal expansion and the spins' part.", "An instability between the calculated wavevectors could be missed, as could a weak one to a uniform strain.", "The Debye temperature is that of a Debye spectrum with the same mean frequency, and can lie far from the usual one, which rests on the sound waves.", "The dispersion's lines are in the reciprocal axes of the conventional cell, and run from Γ up to the wave that doubles the primitive cell. A point with * is interpolated, which is least sure for the lowest branches, and can make a real mode imaginary. At ζ = 0 the longitudinal modes have their shift for that direction. On a superlattice under 10 Å across, a low mode with * can be off by half or more, as one was in our test of HfVGe. The moments make some equivalent directions unlike. Each line is only one of those, and its indices don't say which.", "Wavevectors q are in the reciprocal axes of the conventional cell.", "The values leave out spin–orbit coupling.", "The remaining notes are on the crystal's structure and ground state.", "The gap in r²SCAN+U may be too narrow, but a U on Mo or W can also open a gap in a crystal that is really a metal.", "The magnetic orders were compared without spin–orbit coupling, which is strong on W, and can change which is lowest.", "r²SCAN+U can choose the wrong magnetic order, or give one to a crystal that really has none."], "caution": "The crystal's structure or ground state is in some doubt; see the notes after the results.", "structure": {"cell": {"a": 4.989, "b": 5.464, "c": 10.265, "beta": 118.2}, "sites": [["Al", "2e", 0, 0.15, 0.25], ["Cr", "2f", 0.5, 0.8594, 0.25], ["W", "4g", 0.2602, 0.338, 0.0032], ["O", "4g", 0.2025, 0.384, 0.6101], ["O", "4g", 0.2095, 0.1169, 0.138], ["O", "4g", 0.2688, 0.1227, 0.8643], ["O", "4g", 0.2951, 0.3716, 0.3778]], "relaxed_in": "r²SCAN+U (U = 1 eV on Cr and 3 eV on W)", "starting_structure": "a calculated one from the Materials Project"}, "values": {"has_imaginary_modes": false, "highest_frequency_cm-1": 842, "optical_frequencies_at_gamma_cm-1": [110, 114, 115, 128, 145, 147, 169, 186, 211, 217, 220, 223, 241, 248, 261, 276, 278, 293, 295, 296, 303, 308, 328, 330, 348, 352, 362, 367, 374, 378, 383, 389, 392, 407, 419, 423, 427, 438, 451, 466, 471, 472, 500, 503, 509, 512, 517, 523, 526, 536, 537, 548, 551, 556, 593, 602, 603, 611, 616, 649, 662, 678, 686, 702, 757, 791, 809, 831, 841], "highest_longitudinal_frequency_at_gamma_cm-1": 842, "frequencies_at_zone_boundary_cm-1": {"q = (0, 0, 1/2)": [64, 65, 77, 77, 110, 110, 126, 127, 150, 152, 196, 198, 219, 220, 235, 235, 262, 264, 267, 270, 299, 301, 304, 305, 331, 335, 340, 342, 350, 350, 358, 359, 384, 387, 403, 405, 409, 410, 422, 424, 448, 449, 473, 476, 492, 494, 501, 502, 516, 520, 529, 533, 539, 541, 547, 551, 568, 572, 619, 624, 626, 629, 667, 671, 688, 690, 774, 775, 805, 809, 833, 840], "q = (0, 1/2, 0)": [89, 91, 99, 109, 111, 115, 126, 139, 154, 155, 156, 193, 209, 247, 262, 269, 271, 273, 277, 286, 287, 309, 311, 319, 328, 335, 337, 340, 363, 366, 375, 375, 377, 390, 395, 399, 423, 426, 434, 439, 440, 446, 450, 464, 475, 476, 481, 490, 503, 514, 520, 531, 548, 552, 552, 557, 580, 604, 619, 624, 631, 634, 641, 677, 694, 704, 725, 749, 782, 823, 834, 836], "q = (1/2, 0, 1/2)": [90, 91, 116, 117, 131, 131, 140, 141, 146, 148, 181, 182, 217, 217, 229, 230, 256, 257, 275, 276, 288, 290, 299, 300, 318, 320, 334, 337, 351, 352, 371, 372, 387, 388, 399, 400, 404, 407, 432, 434, 443, 445, 464, 467, 483, 485, 502, 506, 519, 523, 530, 531, 536, 537, 553, 556, 565, 569, 610, 614, 625, 626, 657, 659, 724, 727, 750, 752, 799, 800, 812, 817], "q = (1/2, 0, 0)": [95, 107, 108, 112, 126, 127, 130, 142, 144, 157, 170, 178, 222, 232, 234, 236, 252, 256, 261, 278, 284, 288, 294, 301, 309, 325, 326, 334, 356, 366, 372, 380, 384, 391, 394, 399, 415, 415, 419, 424, 434, 454, 457, 477, 480, 494, 502, 507, 511, 521, 528, 531, 539, 542, 545, 550, 567, 589, 601, 619, 627, 633, 652, 653, 682, 743, 748, 766, 784, 809, 813, 821], "q = (0, 1/2, 1/2)": [95, 96, 99, 100, 120, 120, 128, 131, 150, 151, 171, 172, 234, 237, 259, 262, 266, 267, 290, 291, 300, 300, 314, 314, 325, 327, 339, 340, 365, 368, 377, 379, 385, 387, 399, 401, 409, 414, 436, 437, 446, 448, 468, 469, 474, 475, 479, 481, 498, 503, 533, 536, 544, 545, 564, 566, 575, 578, 614, 618, 630, 632, 676, 679, 687, 691, 732, 736, 805, 811, 834, 836], "q = (1/2, 1/2, 0)": [105, 115, 116, 125, 127, 132, 134, 149, 152, 160, 171, 190, 231, 233, 240, 244, 263, 267, 275, 284, 289, 290, 293, 304, 319, 342, 352, 358, 359, 368, 369, 372, 377, 389, 401, 402, 403, 424, 430, 434, 444, 445, 446, 459, 478, 490, 492, 509, 510, 513, 524, 529, 533, 538, 538, 569, 586, 595, 605, 609, 618, 620, 654, 680, 715, 726, 730, 747, 784, 806, 816, 818], "q = (1/2, 1/2, 1/2)": [109, 110, 118, 120, 130, 132, 139, 140, 155, 156, 183, 184, 236, 237, 247, 248, 252, 254, 286, 286, 288, 290, 299, 303, 334, 335, 345, 346, 359, 360, 372, 374, 386, 387, 396, 397, 419, 419, 425, 428, 446, 447, 453, 456, 488, 492, 506, 508, 512, 515, 519, 520, 534, 537, 552, 553, 570, 572, 610, 613, 631, 634, 661, 662, 714, 719, 744, 744, 796, 799, 815, 817]}, "dispersion_cm-1": {"(ζ, 0, 0)": {"ζ = 0": [0, 0, 0, 110, 114, 115, 128, 145, 147, 169, 186, 211, 219, 223, 227, 241, 248, 263, 276, 278, 293, 295, 296, 305, 308, 328, 330, 348, 361, 364, 367, 374, 378, 383, 389, 392, 419, 422, 424, 429, 438, 464, 467, 472, 500, 503, 509, 512, 517, 523, 526, 536, 536, 548, 549, 551, 593, 600, 603, 608, 611, 616, 649, 678, 685, 703, 747, 757, 792, 809, 831, 841], "ζ = 1/4*": [55, 63, 101, 105, 118, 127, 133, 146, 154, 157, 186, 192, 216, 222, 227, 232, 246, 254, 266, 278, 292, 294, 298, 304, 311, 330, 335, 342, 347, 363, 370, 377, 384, 391, 397, 406, 408, 414, 419, 431, 437, 456, 459, 469, 490, 501, 511, 514, 517, 521, 524, 526, 538, 543, 547, 562, 565, 579, 606, 619, 624, 630, 639, 672, 685, 730, 749, 757, 791, 798, 828, 834], "ζ = 1/2": [95, 107, 108, 112, 126, 127, 130, 142, 144, 157, 170, 178, 222, 232, 234, 236, 252, 256, 261, 278, 284, 288, 294, 301, 309, 325, 326, 334, 356, 366, 372, 380, 384, 391, 394, 399, 415, 415, 419, 424, 434, 454, 457, 477, 480, 494, 502, 507, 511, 521, 528, 531, 539, 542, 545, 550, 567, 589, 601, 619, 627, 633, 652, 653, 682, 743, 748, 766, 784, 809, 813, 821]}, "(0, ζ, 0)": {"ζ = 0": [0, 0, 0, 111, 114, 115, 128, 145, 147, 169, 186, 211, 217, 220, 223, 241, 248, 261, 276, 279, 293, 295, 303, 306, 308, 328, 331, 348, 352, 362, 374, 374, 382, 389, 392, 406, 419, 420, 427, 433, 438, 451, 466, 471, 472, 500, 507, 509, 512, 523, 526, 533, 536, 537, 550, 556, 578, 602, 603, 611, 616, 649, 662, 678, 686, 702, 723, 785, 791, 809, 836, 842], "ζ = 1/4*": [51, 60, 100, 111, 113, 116, 117, 140, 143, 162, 170, 203, 209, 240, 244, 247, 263, 278, 281, 289, 292, 295, 296, 308, 319, 327, 333, 352, 358, 367, 369, 371, 381, 390, 400, 401, 416, 427, 431, 435, 437, 447, 461, 467, 477, 488, 492, 499, 510, 513, 522, 530, 542, 546, 557, 563, 570, 602, 613, 617, 620, 647, 650, 674, 692, 706, 724, 766, 786, 819, 833, 840], "ζ = 1/2": [89, 91, 99, 109, 111, 115, 126, 139, 154, 155, 156, 193, 209, 247, 262, 269, 271, 273, 277, 286, 287, 309, 311, 319, 328, 335, 337, 340, 363, 366, 375, 375, 377, 390, 395, 399, 423, 426, 434, 439, 440, 446, 450, 464, 475, 476, 481, 490, 503, 514, 520, 531, 548, 552, 552, 557, 580, 604, 619, 624, 631, 634, 641, 677, 694, 704, 725, 749, 782, 823, 834, 836]}, "(0, 0, ζ)": {"ζ = 0": [0, 0, 0, 110, 114, 115, 128, 145, 147, 169, 186, 211, 219, 220, 223, 241, 252, 262, 276, 278, 293, 295, 302, 307, 321, 328, 330, 348, 354, 362, 367, 374, 378, 383, 389, 392, 408, 419, 424, 437, 439, 455, 467, 472, 496, 500, 503, 509, 516, 518, 524, 526, 536, 547, 548, 553, 560, 593, 603, 610, 616, 649, 660, 678, 685, 703, 757, 784, 801, 809, 831, 841], "ζ = 1/4*": [36, 37, 59, 96, 102, 121, 127, 145, 149, 155, 189, 206, 218, 220, 229, 240, 255, 263, 271, 276, 296, 298, 301, 312, 319, 333, 336, 346, 352, 355, 363, 364, 380, 390, 396, 397, 406, 417, 419, 434, 443, 453, 470, 474, 493, 497, 503, 506, 515, 519, 525, 531, 536, 546, 547, 552, 563, 582, 610, 617, 621, 640, 663, 680, 682, 697, 763, 782, 802, 809, 832, 840], "ζ = 1/2": [64, 65, 77, 77, 110, 110, 126, 127, 150, 152, 196, 198, 219, 220, 235, 235, 262, 264, 267, 270, 299, 301, 304, 305, 331, 335, 340, 342, 350, 350, 358, 359, 384, 387, 403, 405, 409, 410, 422, 424, 448, 449, 473, 476, 492, 494, 501, 502, 516, 520, 529, 533, 539, 541, 547, 551, 568, 572, 619, 624, 626, 629, 667, 671, 688, 690, 774, 775, 805, 809, 833, 840]}}, "density_of_states": {"bin_width_cm-1": 50, "percent_of_modes": [0, 3, 9, 4, 5, 9, 8, 10, 9, 7, 10, 5, 6, 3, 3, 3, 4]}, "mean_frequency_cm-1": 417, "mean_frequency_by_element_cm-1": {"Al": 391, "Cr": 319, "W": 182, "O": 491}, "debye_temperature_of_the_mean_frequency_K": 800, "widest_gap_cm-1": 0, "zero_point_energy_meV_per_atom": 77.6, "vibrational_free_energy_meV_per_atom": {"50 K": 77, "100 K": 77, "200 K": 70, "298 K": 58, "600 K": -15, "1000 K": -165}, "vibrational_entropy_J_per_K_mol_atoms": {"50 K": 0.7, "100 K": 3.0, "200 K": 9.2, "298 K": 15.4, "600 K": 29.7, "1000 K": 41.7}, "isochoric_heat_capacity_J_per_K_mol_atoms": {"50 K": 1.7, "100 K": 5.5, "200 K": 13.1, "298 K": 17.7, "600 K": 22.6, "1000 K": 24.1}, "isochoric_specific_heat_at_298_K_J_per_g_K": 0.369, "mean_on_site_force_constant_N_per_m": {"Al": 266, "Cr": 353, "W": 541, "O": 256}, "rms_displacement_along_one_axis_at_298_K_Å": {"Al": 0.061, "Cr": 0.054, "W": 0.051, "O": 0.067}, "rms_displacement_along_one_axis_at_0_K_Å": {"Al": 0.043, "Cr": 0.035, "W": 0.026, "O": 0.051}, "rms_displacement_by_axis_at_298_K_Å": {"Al": {"a": 0.058, "b": 0.063, "c": 0.062}, "Cr": {"a": 0.053, "b": 0.053, "c": 0.055}, "W": {"a": 0.051, "b": 0.052, "c": 0.05}, "O": {"a": 0.065, "b": 0.067, "c": 0.068}}}, "ground_state": {"method": "r²SCAN+U", "program": "dft", "energy_above_hull_meV_per_atom": 48, "magnetic_order": "antiferromagnetic"}, "notes_on_the_results": {"notes": ["The zone's boundary is listed only where a wave doubles the cell. The softest mode there has 70% of its kinetic energy on W and 19% on O. W moves furthest.", "The spectrum has no gap wider than 6 cm⁻¹.", "The forces are those of its calculated antiferromagnetic order at 0 K.", "The remaining notes are on the crystal's structure and ground state.", "A U works against bonds between atoms of Mo or W, and favours moments in their place. In this crystal, atoms of Mo or W have moments, and their polyhedra share edges or faces. Not all such neighbours really bond. But if these do, their moments, their couplings and the gap may be false, and a form with shorter bonds may be more stable. An oxide may also seem much more stable than it is: of 36 with such moments, the U lowered the energy above the hull in 28, and by over 100 meV per atom in 11."]}, "run_times": {"this_property": ["r²SCAN+U single point, 649 runs (spin-polarised): from 38 s (48 atoms, 64 k-points) to 6.0 min (96 atoms, 32 k-points) on 16 vCPUs, summing to 22 h.", "PBEsol+U single point, 3 runs (48 atoms, spin-polarised): from 21 s (3×3×3 k-mesh) to 47 s (80 k-points) on 16 vCPUs, summing to 1.9 min.", "PBEsol+U search for the lowest filling of the orbitals (48 atoms, 6 k-points, spin-polarised, light settings): 4.6 min on 4 vCPUs (Intel Xeon).", "PBEsol+U relaxation (48 atoms, 3×3×3 k-mesh, spin-polarised, 7 steps): 43 s on 16 vCPUs (AMD EPYC).", "PBEsol+U single point with band energies, 2 runs (48 atoms, 80 k-points, spin-polarised): 87 s (bands at 30 k-points) and 4.6 min (bands at 88 k-points) on 16 vCPUs.", "PBEsol+U DFPT permittivity and Born charges with their ground state (48 atoms, 36 k-points, further k-points of its own for the field's response, spin-polarised): 3.4 min on 16 vCPUs (AMD EPYC).", "phonopy, phonon spectrum and thermal properties from given force constants (24 atoms): 36 s on 4 vCPUs (Intel Xeon).", "phonopy, phonon density of states from given force constants (24 atoms): 13 s on 4 vCPUs (Intel Xeon).", "phonopy, phonon dispersion from given force constants (24 atoms): 2 s on 4 vCPUs (Intel Xeon).", "Together these used 360 vCPU-hours."]}}